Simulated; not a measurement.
{"title": "On InF₃(01-12), one In atom takes 2 Br in exchange for the surface's halide", "sort": "ligand exchange", "process": "A model of a step in thermal atomic layer etching. Materials and reagents are varied systematically, so this pair needn't be a known or workable etch.", "surface": "InF₃(01-12). The reacting atom is one of the top In atoms, chosen for its low coordination. It starts with 6 F as neighbours, of which no F is terminal.", "notation": "Each energy is that of its equation's right side less the left, so it's negative where energy is released. What isn't in square brackets is a gas.", "series": [{"series": "On fluorides and fluorinated surfaces, a metal atom takes 2 Br in exchange for the surface's halide", "what_changes": "the surface", "here": "InF₃(01-12)"}, {"series": "On InF₃(01-12), one In atom takes 2 of an anionic ligand in exchange for the surface's halide", "what_changes": "the ligand", "here": "Br"}, {"series": "On InF₃(01-12), one In atom takes one Br after another", "what_changes": "their number", "here": 2}], "method": {"slab": "The slab was cut from the crystal, at r²SCAN+rVV10's lattice, as a stoichiometric and nonpolar one whose ending the learned potential PET-MAD chose. Both its sides were relaxed in r²SCAN+rVV10 before its lowest atoms were held. As it relaxed, the face rebuilt itself, so that its top octahedra share edges in pairs, and none has a terminal F. For this record DFT relaxed all but the 24 held atoms of the slab's 96 (In₂₄F₇₂), in a periodic cell of 11.46 by 11.74 Å at 61° (1.17 nm²) that is 30 Å high.", "dft": "Plane-wave PAW DFT in our DFT code, with a cutoff of 570 eV (around which the plane waves fade out), the Γ point alone, Gaussian smearing of 0.02 eV and a dipole correction. Each gas is one molecule in a box, at the same cutoff. Structures were converged on r²SCAN+rVV10's own forces, to 0.03 eV/Å unless a doubt says otherwise, by our optimiser, in which a learned potential only chooses the next point. Each energy is then a single point with a search for lower electronic states, magnetic ones included. The values in HSE06-D3(BJ), rev-vdW-DF2, RPBE and ωB97M-V are such single points on r²SCAN+rVV10's structures, and not those methods' own minima or saddles. RPBE has no dispersion term, so can put a state that dispersion binds, as it does a large adsorbed molecule, far too high.", "search": "Each changed surface was searched with the potential PET-MAD-S 1.6, learned from r²SCAN without spin, with D3(BJ) added, in 144 to 480 relaxations from random starts, short hot dynamics, ligands placed anew and hops of anions. Only forms in which every ligand is whole and bonded to the reacting atom, and no other metal atom has moved by over 1.6 Å, were counted. Those counts include a deeper search, from new starts and with more moves of anions, for the surface with 2 Br on its In atom and 2 F fewer and the surface without its In atom and 3 F. The vacancy was also searched without the limit on moves, which found nothing over 0.1 eV below the given form. More starts were then made from these states' forms and their relatives' (with other ligands, or more or fewer, on this slab or a like one), and most were first relaxed and ranked with a second learned potential. Such a start led DFT to the given form of [the surface without its In atom and 3 F]. This record's counts and times leave out that ranking, and the starts that weren't kept. Molecules' shapes and spins were searched with the learned potential OrbMol-v2. DFT relaxed the lowest one or few of each, and its own lowest is given. A lower form may exist.", "crystal": "The bulk crystal is InF₃ in the space group R-3c, relaxed in r²SCAN+rVV10, with a 5×5×5 mesh of k-points."}, "known_errors": ["This sort missed our check against the temperatures at which chlorosilanes and TiCl₄ begin to etch fluoride powders, which tests only an order. Over 17 cases, the energy of an atom's whole removal from one flat face in r²SCAN+rVV10 put 28 of 38 like pairs (74%) in the measured order, where the mark was 75% and chance gives 50%. Those cases rest on seven slabs, and no other ligand or sort of surface was tested.", "A search with twice the effort and another seed led DFT to a form of one of the changed surfaces over 0.1 eV lower in 11 of 46 repeated cases (by up to 1.33 eV). Those repeats were made without any deeper search. On halides, slabs with 1.5 to 2.1 times the atoms changed 12 cases' energies by 0.076 eV on average (2.1% of their mean size), and by at most 0.22. VASP, on the same structures and where it found the same total moments, changed 26 cases' energies by 0.035 eV on average (1.3% of their mean size), and by at most 0.18. A finer k-mesh changed 24 cases' energies by 0.007 eV on average (0.2% of their mean size), and by at most 0.08.", "With two or more ligands on the atom, one search alone can miss a far lower form. ", "Molecules and crystals passed our check of the changes between like cases, against measured or tabulated enthalpies, which include the vibrations that these energies lack. r²SCAN+rVV10's mean errors, with their shares of the enthalpies' mean size, were 0.17 eV (5%) for 19 sublimations of halides, 0.10 eV (9%) for 13 gaseous dimers and adducts, 0.31 eV (33%) for 9 gas reactions that each exchange two to four F for Cl (half of it from InF₃ alone) and 0.33 eV (35%) for 4 reactions that form gaseous acetylacetonates. In the first two groups its values mostly lie above the enthalpies. On r²SCAN+rVV10's structures the four shares were 4, 8, 50 and 52% in HSE06-D3(BJ); 11, 10, 39 and 46% in rev-vdW-DF2; 43, 42, 41 and 53% in RPBE; 4, 5, 35 and 24% in ωB97M-V.", "Energies are electronic ones, extrapolated to no smearing, with no zero-point, thermal or entropy terms and no spin–orbit coupling. They hold for this slab and coverage, and the slab's size wasn't varied for this case.", "These are differences between minima. No barrier was calculated, nor any decomposition of the ligands, and each gas is the one written molecule, though some would condense or form larger ones."], "values": [{"quantity": "energy to take up the last ligand from its acid", "definition": "[the surface with 1 Br on its In atom and 1 F fewer] + HBr → [the surface with 2 Br on its In atom and 2 F fewer] + HF", "eV": {"r²SCAN+rVV10": -0.06, "HSE06-D3(BJ)": -0.21, "rev-vdW-DF2": -0.12, "RPBE": 0.14, "ωB97M-V": -0.08}, "agreement": "The 4 methods with dispersion agree on the sign, and span 0.15 eV. RPBE, without dispersion, has the opposite sign to r²SCAN+rVV10."}, {"quantity": "energy for the atom to leave with its ligands", "definition": "[the surface with 2 Br on its In atom and 2 F fewer] → [the surface without its In atom and 3 F] + InFBr₂", "eV": {"r²SCAN+rVV10": 3.7, "HSE06-D3(BJ)": 3.37, "rev-vdW-DF2": 2.85, "RPBE": 1.13, "ωB97M-V": 3.51}, "agreement": "The 4 methods with dispersion agree on the sign, and span 0.85 eV, or 23% of r²SCAN+rVV10's value. RPBE, without dispersion, has the same sign as r²SCAN+rVV10."}, {"quantity": "energy for the atom to leave as its plain halide", "definition": "[the starting surface] → [the surface without its In atom and 3 F] + InF₃", "eV": {"r²SCAN+rVV10": 4.86, "HSE06-D3(BJ)": 4.41, "rev-vdW-DF2": 3.85, "RPBE": 2.49, "ωB97M-V": 4.68}, "agreement": "The 4 methods with dispersion agree on the sign, and span 1.01 eV, or 21% of r²SCAN+rVV10's value. RPBE, without dispersion, has the same sign as r²SCAN+rVV10."}, {"quantity": "energy of the whole removal from this site", "definition": "[the starting surface] + 2 HBr → [the surface without its In atom and 3 F] + InFBr₂ + 2 HF", "eV": {"r²SCAN+rVV10": 3.14, "HSE06-D3(BJ)": 2.5, "rev-vdW-DF2": 2.2, "RPBE": 0.9, "ωB97M-V": 2.93}, "agreement": "The 4 methods with dispersion agree on the sign, and span 0.94 eV, or 30% of r²SCAN+rVV10's value. RPBE, without dispersion, has the same sign as r²SCAN+rVV10."}, {"quantity": "energy of the whole removal from the bulk crystal", "definition": "[one In atom's share of the bulk crystal] + 2 HBr → InFBr₂ + 2 HF", "eV": {"r²SCAN+rVV10": 1.95, "HSE06-D3(BJ)": 1.42, "rev-vdW-DF2": 1.29, "RPBE": 0.35, "ωB97M-V": 1.76}, "agreement": "The 4 methods with dispersion agree on the sign, and span 0.66 eV, or 34% of r²SCAN+rVV10's value. RPBE, without dispersion, has the same sign as r²SCAN+rVV10."}, {"quantity": "dimerisation energy of the product", "definition": "2 InFBr₂ → (InFBr₂)₂", "eV": {"r²SCAN+rVV10": -2.1, "HSE06-D3(BJ)": -1.93, "rev-vdW-DF2": -1.74, "RPBE": -1.33, "ωB97M-V": -2.05}, "agreement": "The 4 methods with dispersion agree on the sign, and span 0.36 eV, or 17% of r²SCAN+rVV10's value. RPBE, without dispersion, has the same sign as r²SCAN+rVV10."}, {"quantity": "energy to take up the last ligand from another reagent", "definition": "[the surface with 1 Br on its In atom and 1 F fewer] + SiBr₄ → [the surface with 2 Br on its In atom and 2 F fewer] + SiFBr₃", "eV": {"r²SCAN+rVV10": -0.61, "HSE06-D3(BJ)": -0.61, "rev-vdW-DF2": -0.6, "RPBE": -0.32, "ωB97M-V": -0.61}, "agreement": "The 4 methods with dispersion agree on the sign, and span 0.01 eV, or 2% of r²SCAN+rVV10's value. RPBE, without dispersion, has the same sign as r²SCAN+rVV10."}, {"quantity": "energy of the whole removal from this site by that reagent", "definition": "[the starting surface] + 2 SiBr₄ → [the surface without its In atom and 3 F] + InFBr₂ + 2 SiFBr₃", "eV": {"r²SCAN+rVV10": 2.04, "HSE06-D3(BJ)": 1.69, "rev-vdW-DF2": 1.24, "RPBE": -0.02, "ωB97M-V": 1.86}, "agreement": "The 4 methods with dispersion agree on the sign, and span 0.80 eV, or 39% of r²SCAN+rVV10's value."}], "notes": ["In the search for the surface with 2 Br on its In atom and 2 F fewer, the learned potential met a form 0.47 eV below its own lowest, in which a ligand was no longer bonded to the reacting atom, and which DFT didn't calculate. That form was passed over, so the state may be metastable."], "states": {"about": "All of these are r²SCAN+rVV10's, unless a key names another method. An atom's number is its place in the cell, and a bonded neighbour is any atom within about 1.3 times the sum of the covalent radii. A slab's gap and edges are those of the whole thin slab at its k-points, surface states and underside included, so they aren't the material's own. Where a molecule has no bound empty level, its LUMO is a state of its box. The dipole is the whole cell's, and is positive where its positive end is on top. Numbers differ from state to state. Positions are those of the reacting atom, its ligands and their bonded neighbours, or of the atoms around a vacancy, with the vacuum along +z.", "each": [{"state": "the starting surface", "formula": "In₂₄F₇₂", "bonded_neighbours_Å": {"In22": "F41 2.08, F42 2.08, F74 2.09, F86 2.09, F88 2.10, F91 2.13"}, "bonds_that_tie_it_to_the_surface_Å": {"In22": [2.08, 2.08, 2.09, 2.09, 2.1, 2.13]}, "bader_charges_e": {"In22": 2.23}, "gap_eV": {"r²SCAN+rVV10": 4.75, "HSE06-D3(BJ)": 6.19}, "band_edges_from_the_vacuum_eV": {"r²SCAN+rVV10": {"highest_filled": -9.62, "lowest_empty": -4.87}, "HSE06-D3(BJ)": {"highest_filled": -10.73, "lowest_empty": -4.55}}, "dipole_e_Å": -0.01, "positions_Å": "In22 2.01 -0.08 14.93; F41 0.46 1.10 15.64; F42 1.37 0.62 13.08; F74 3.32 1.38 15.64; F86 3.42 -1.03 13.72; F88 0.45 -1.48 14.90; F91 3.22 -1.28 16.20"}, {"state": "the surface with 1 Br on its In atom and 1 F fewer", "formula": "In₂₄BrF₇₁", "other_starts_relaxed_by_dft_lie_higher_by_eV": [0.36], "bonded_neighbours_Å": {"In22": "F41 2.07, F42 2.08, F86 2.08, F88 2.10, F74 2.10, Br96 2.69"}, "bonds_that_tie_it_to_the_surface_Å": {"In22": [2.07, 2.08, 2.08, 2.1, 2.1]}, "ligands'_bonds_to_metal_atoms_Å": ["Br: Br96–In22 2.69, Br96–In24 2.67"], "rise_from_its_starting_place_Å": 0.07, "bader_charges_e": {"In22": 2.13, "Br96": -0.49}, "gap_eV": {"r²SCAN+rVV10": 3.27, "HSE06-D3(BJ)": 4.2}, "dipole_e_Å": 0.03}, {"state": "the surface with 2 Br on its In atom and 2 F fewer", "formula": "In₂₄Br₂F₇₀", "other_starts_relaxed_by_dft_lie_higher_by_eV": [0.08, 0.21, 0.21], "bonded_neighbours_Å": {"In22": "F85 2.07, F41 2.09, F73 2.11, F87 2.12, Br96 2.60, Br95 2.73"}, "bonds_that_tie_it_to_the_surface_Å": {"In22": [2.07, 2.09, 2.11, 2.12]}, "ligands'_bonds_to_metal_atoms_Å": ["Br: Br95–In22 2.73, Br95–In24 2.63", "Br: Br96–In21 2.64, Br96–In22 2.60"], "rise_from_its_starting_place_Å": 0.09, "bader_charges_e": {"In22": 2.01, "Br95": -0.49, "Br96": -0.45, "sum over the ligands": -0.95}, "gap_eV": {"r²SCAN+rVV10": 3.25, "HSE06-D3(BJ)": 4.18}, "band_edges_from_the_vacuum_eV": {"r²SCAN+rVV10": {"highest_filled": -7.98, "lowest_empty": -4.72}, "HSE06-D3(BJ)": {"highest_filled": -8.56, "lowest_empty": -4.39}}, "dipole_e_Å": 0.06, "positions_Å": "In21 -0.92 2.63 14.98; In22 1.99 -0.13 15.02; In24 4.46 -2.57 14.90; F41 1.37 0.61 13.17; F73 3.21 1.52 15.51; F85 3.45 -1.04 13.88; F87 0.49 -1.59 14.67; Br95 3.53 -1.25 16.97; Br96 0.15 0.82 16.59"}, {"state": "HBr", "formula": "HBr", "bonded_neighbours_Å": {"H1": "Br2 1.42"}, "bader_charges_e": {"H1": 0.13, "Br2": -0.13}}, {"state": "HF", "formula": "HF", "bonded_neighbours_Å": {"H1": "F2 0.92"}, "bader_charges_e": {"H1": 0.72, "F2": -0.72}}, {"state": "the surface without its In atom and 3 F", "formula": "In₂₃F₆₉", "other_starts_relaxed_by_dft_lie_higher_by_eV": [0.22, 0.49, 0.71, 0.75], "bonded_neighbours_Å": {"F41": "In21 2.05, In8 2.10", "In21": "F40 1.93, F34 2.05, F41 2.05, F81 2.09, F69 2.09", "F40": "In21 1.93", "F84": "In9 2.07, In23 2.17", "F72": "In20 2.10, In17 2.14", "In23": "F59 2.07, F75 2.09, F68 2.10, F87 2.10, F74 2.15, F84 2.17", "F87": "In23 2.10, In9 2.14", "In9": "F84 2.07, F77 2.09, F82 2.10, F88 2.10, F43 2.10, F87 2.14"}, "gap_eV": {"r²SCAN+rVV10": 3.93, "HSE06-D3(BJ)": 5.39}, "dipole_e_Å": -0.36, "positions_Å": "In9 -5.19 -0.58 14.92; In21 -0.12 1.24 14.42; In23 -7.16 -3.26 14.96; F40 -0.06 1.31 16.34; F41 1.30 0.51 13.12; F72 3.00 3.24 15.85; F84 -6.94 -1.30 14.07; F87 -6.02 -2.05 16.24"}, {"state": "InFBr₂", "formula": "InBr₂F", "bonded_neighbours_Å": {"In1": "F2 1.93, Br4 2.43, Br3 2.43"}, "bader_charges_e": {"In1": 1.61, "F2": -0.7, "Br3": -0.46, "Br4": -0.46}, "homo_lumo_gap_eV": {"r²SCAN+rVV10": 4.29, "HSE06-D3(BJ)": 5.11}, "positions_Å": "In1 8.30 8.26 7.95; F2 9.03 8.72 6.22; Br3 6.97 6.23 8.07; Br4 8.80 9.77 9.79"}, {"state": "InF₃", "formula": "InF₃", "bonded_neighbours_Å": {"In1": "F4 1.92, F3 1.92, F2 1.92"}, "bader_charges_e": {"In1": 2.05, "F4": -0.68}}, {"state": "(InFBr₂)₂", "formula": "In₂Br₄F₂", "bonded_neighbours_Å": {"In1": "F6 2.11, F2 2.11, Br4 2.42, Br3 2.42", "In5": "F2 2.11, F6 2.11, Br7 2.42, Br8 2.42"}, "bader_charges_e": {"In1": 1.68, "In5": 1.68, "F6": -0.75, "Br8": -0.47}}, {"state": "SiBr₄", "formula": "SiBr₄", "bonded_neighbours_Å": {"Si1": "Br4 2.19, Br3 2.19, Br5 2.19, Br2 2.19"}, "bader_charges_e": {"Si1": 2.72, "Br5": -0.68}}, {"state": "SiFBr₃", "formula": "SiBr₃F", "bonded_neighbours_Å": {"Si1": "F2 1.58, Br3 2.18, Br4 2.18, Br5 2.18"}, "bader_charges_e": {"Si1": 2.94, "F2": -0.86, "Br5": -0.69}}]}, "run_times": ["r²SCAN+rVV10 relaxation in our DFT code, with the learned potential PET-MAD choosing the steps, 17 runs (92 to 96 atoms): 27 to 92 s each on 16 vCPUs (AMD EPYC, AMD EPYC 9755, Intel Xeon).", "r²SCAN+rVV10 single point in our DFT code, with a search for lower electronic states, 17 runs (92 to 96 atoms): 34 to 104 s each on 16 vCPUs (AMD EPYC, AMD EPYC 9755, Intel Xeon, Intel Xeon 6975P-C).", "search for low forms with the learned potential PET-MAD and D3(BJ), 7 runs (92 to 96 atoms): 1,145 to 2,732 s each on 16 vCPUs (AMD EPYC).", "search for low forms with the learned potential PET-MAD and D3(BJ) (96 atoms): 1,426 s on 32 vCPUs (AMD EPYC).", "rev-vdW-DF2 single point in our DFT code, with a search for lower electronic states, 5 runs (92 to 96 atoms): 29 to 76 s each on 16 vCPUs (AMD EPYC, AMD EPYC 9755, Intel Xeon).", "RPBE single point in our DFT code, with a search for lower electronic states, 5 runs (92 to 96 atoms): 19 to 54 s each on 16 vCPUs (AMD EPYC, AMD EPYC 9755, Intel Xeon).", "HSE06-D3(BJ) single point in our DFT code, with a search for lower electronic states, 2 runs (92 to 96 atoms): 15 s each on one H200.", "ωB97M-V single point in our DFT code, with a search for lower electronic states, 2 runs (92 to 96 atoms): 20 to 52 s each on one H200.", "HSE06-D3(BJ) single point in our DFT code, with a search for lower electronic states, 2 runs (96 atoms): 346 to 413 s each on 16 vCPUs (Intel Xeon, Intel Xeon Platinum 8488C).", "ωB97M-V single point in our DFT code, with a search for lower electronic states, 2 runs (96 atoms): 590 to 1,643 s each on 16 vCPUs (AMD EPYC, Intel Xeon).", "search for a molecule's low forms with the learned potential OrbMol-v2, 7 runs (2 to 7 atoms): 8 to 20 s each on 8 vCPUs (AMD EPYC, Intel Xeon).", "r²SCAN+rVV10 relaxation of a molecule in our DFT code, with the learned potential OrbMol-v2 choosing the steps, 7 runs (2 to 8 atoms): 12 to 38 s each on 16 vCPUs (AMD EPYC).", "r²SCAN+rVV10 single point of a molecule in our DFT code, with a search for lower electronic states, 6 runs (2 to 5 atoms): 32 to 51 s each on 8 vCPUs (AMD EPYC).", "rev-vdW-DF2 single point of a molecule in our DFT code, with a search for lower electronic states, 6 runs (2 to 5 atoms): 18 to 36 s each on 8 vCPUs (AMD EPYC).", "RPBE single point of a molecule in our DFT code, with a search for lower electronic states, 6 runs (2 to 5 atoms): 9 to 21 s each on 8 vCPUs (AMD EPYC).", "HSE06-D3(BJ) single point of a molecule in our DFT code, with a search for lower electronic states, 3 runs (2 to 4 atoms): 19 to 23 s each on 8 vCPUs (AMD EPYC).", "ωB97M-V single point of a molecule in our DFT code, with a search for lower electronic states, 3 runs (2 to 4 atoms): 58 to 66 s each on 8 vCPUs (AMD EPYC).", "HSE06-D3(BJ) single point in our DFT code, with a search for lower electronic states (92 atoms): 12 s on one H100.", "ωB97M-V single point in our DFT code, with a search for lower electronic states (92 atoms): 25 s on one H100.", "HSE06-D3(BJ) single point of a molecule in our DFT code, with a search for lower electronic states, 4 runs (4 to 8 atoms): 8 to 11 s each on one H200.", "ωB97M-V single point of a molecule in our DFT code, with a search for lower electronic states, 3 runs (4 to 8 atoms): 12 to 17 s each on one H200.", "r²SCAN+rVV10 single point of a molecule in our DFT code, with a search for lower electronic states (8 atoms): 29 s on 16 vCPUs (AMD EPYC).", "rev-vdW-DF2 single point of a molecule in our DFT code, with a search for lower electronic states (8 atoms): 31 s on 16 vCPUs (AMD EPYC).", "RPBE single point of a molecule in our DFT code, with a search for lower electronic states (8 atoms): 13 s on 16 vCPUs (AMD EPYC).", "ωB97M-V single point of a molecule in our DFT code, with a search for lower electronic states (5 atoms): 17 s on one H100.", "r²SCAN+rVV10 single point of the bulk crystal in our DFT code, with a search for lower electronic states (8 atoms): 4 s on 16 vCPUs (AMD EPYC).", "rev-vdW-DF2 single point of the bulk crystal in our DFT code, with a search for lower electronic states (8 atoms): 5 s on 16 vCPUs (AMD EPYC).", "RPBE single point of the bulk crystal in our DFT code, with a search for lower electronic states (8 atoms): 4 s on 16 vCPUs (AMD EPYC).", "HSE06-D3(BJ) single point of the bulk crystal in our DFT code, with a search for lower electronic states (8 atoms): 83 s on 16 vCPUs (AMD EPYC).", "ωB97M-V single point of the bulk crystal in our DFT code, with a search for lower electronic states (8 atoms): 22 s on one H200."]}